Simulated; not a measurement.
{"formula": "Sr(N3)Cl", "space_group": "P2_1/m", "property": "band gap", "method": {"name": "HSE06, without phonons or spin–orbit coupling, but for the values that name the coupling", "program": "dft"}, "notes": ["HSE06's band edges were sought on its k-mesh, at points where the ground state's bands lie at or near their edges, and where its own levels pointed to a narrower gap. So a place that symmetry doesn't fix is usually taken from those bands, and is only rough.", "Coordinates of k are in the reciprocal axes of the conventional cell.", "The remaining notes are on the crystal's structure and ground state.", "r²SCAN makes azides too stable beside N₂. So an azide can seem stable though the real one would release energy by giving off N₂."], "structure": {"cell": {"a": 5.411, "b": 4.236, "c": 7.556, "beta": 101.09}, "sites": [["Sr", "2e", 0.1841, 0.25, 0.2643], ["N", "2e", 0.1305, 0.25, 0.8808], ["N", "2e", 0.3436, 0.25, 0.8658], ["N", "2e", 0.5543, 0.25, 0.8527], ["Cl", "2e", 0.7385, 0.25, 0.4481]], "relaxed_in": "r²SCAN", "starting_structure": "a calculated one, made by putting other elements into a structure from the Materials Project or the Crystallography Open Database and relaxing it with the learned potential PET-OMat"}, "values": {"band_gap_eV": 5.59, "gap_type": "indirect", "valence_top_at": "zone-boundary point k = (0.5, 0, 0)", "conduction_bottom_at": "zone-boundary point k = (0, 0, 0.5)", "least_direct_gap_eV": 5.79, "least_direct_gap_at": "near k = (0.07, 0, −0.41)", "band_gap_with_spin_orbit_eV": 5.59}, "ground_state": {"method": "r²SCAN", "program": "dft", "energy_above_hull_meV_per_atom": 28, "band_gap_eV": 4.71, "magnetic_order": "none"}, "notes_on_the_results": {"notes": ["Spin–orbit coupling doesn't change the gap in r²SCAN on this structure, and so is taken not to change HSE06's."], "on_the_method": {"known_error": "In our tests on ten ionic halides to which it gave 4 to 6 eV, HSE06 was 1.1 to 2.6 eV narrower than the measured band gap."}}, "run_times": {"this_property": ["HSE06 single point with band energies (10 atoms, 36 k-points, bands at 6 k-points): 9 s on 16 vCPUs (AMD EPYC).", "r²SCAN+SOC single point with band energies (10 atoms, 60 k-points, with a search for the band edges over many further k-points): 5 s on 16 vCPUs (Intel Xeon).", "Together these used 3.7 vCPU-minutes.", "Of these, the runs added for a study of the band edges with spin–orbit coupling (methods run: r²SCAN+SOC) used 80 vCPU-seconds.", "A calculation may also rest on runs that weren't added for it."]}}